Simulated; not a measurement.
{"formula": "LaIr2GaSi", "space_group": "P4/nmm", "property": "band gap", "method": {"name": "HSE06, without phonons or spin–orbit coupling", "program": "dft", "known_error": "In our tests HSE06 closed several narrow gaps, of up to 0.3 eV, and an optical one of 0.75 eV. A zero can also be false where the real crystal has a lower symmetry."}, "structure": {"origin_choice": 2, "cell": {"a": 4.181, "c": 10.367}, "sites": [["La", "2c", 0.25, 0.25, 0.2513], ["Ir", "2a", 0.75, 0.25, 0], ["Ir", "2c", 0.25, 0.25, 0.6452], ["Ga", "2b", 0.75, 0.25, 0.5], ["Si", "2c", 0.25, 0.25, 0.879]], "relaxed_in": "r²SCAN", "starting_structure": "a calculated one from the Open Quantum Materials Database"}, "values": {"band_gap_eV": 0.0, "band_gap_with_spin_orbit_eV": null}, "ground_state": {"method": "r²SCAN", "program": "dft", "energy_above_hull_meV_per_atom": 0, "band_gap_eV": 0.0, "band_gap_with_spin_orbit_eV": 0.0, "magnetic_order": "none"}, "notes_on_the_results": {"notes": ["HSE06 with spin–orbit coupling wasn't run, since so plain a metal would have no gap with it either."]}, "run_times": {"this_property": ["HSE06 single point with band energies (10 atoms, 147 k-points, bands at 7 k-points): 32 s on 16 vCPUs (AMD EPYC)."]}}